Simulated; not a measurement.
{"formula": "Sc2Fe3Ru", "space_group": "P6_3/mmc", "property": "orbital make-up of the electronic states", "method": {"name": "r²SCAN, with Löwdin's projections of the states", "program": "our DFT code", "known_error": "In our tests on 61 crystals, our DFT code and VASP agreed within 0.05 eV on a centre and 1 point on a share nine times in ten, but another choice of orbitals often changes a share by 10 to 60% of itself, and typically moves a centre by 0.1 eV, or by 0.3 for an early metal's d and 0.7 for a metal's p."}, "notes": ["Our DFT code projects the states on free atoms' orbitals, made orthogonal by Löwdin's method, and our own script averages over energy, so counts and shares are approximate.", "A shell's centre is the mean energy of the middle 80% of its filled states, over all its element's atoms, and its marks are the means around their 10% and 90% points. Its count includes its share of the bonds, so a formally empty shell has one too.", "Energies are from the Fermi level, and states are counted down to −12 eV, or −17 for Sc 3d. A shell may have gaps between its marks, so its centre is a mean and needn't be a level. Weight in a distant band can pull a mark far out, and the centre too.", "Densities of states are of both spins, and are converged to about 5%, except beside narrow peaks and in dips. Those at the Fermi level are averaged over about 0.1 eV, so beside a steep edge they take in its tail.", "The rest of the states lies in shells that aren't named, such as most elements' outer s, or in no orbital, as between the atoms. Most metals' empty p shells aren't projected on, so their neighbours' counts and shares take in part of that weight.", "The d shell of Sc is wide enough to take in part of the neighbours' states, so its weight in the filled states and at the Fermi level can be too high.", "The remaining notes are on the crystal's structure and ground state.", "r²SCAN puts the magnetic metals Cr, Fe and Co too low in energy beside many of their compounds, so one that has been made can seem unstable, most of all where that element is among its competing phases.", "r²SCAN can give a metal moments that are too large, or that the real one lacks, and can choose the wrong order."], "caution": "The crystal's structure or ground state is in some doubt; see the notes after the results.", "values": {"filled_shells": {"Sc 3d": {"electrons_per_atom": 1.9, "centre_eV": -1.66, "lower_mark_eV": -3.9, "upper_mark_eV": -0.3}, "Fe 3d": {"electrons_per_atom": 6.7, "centre_eV": -2.4, "lower_mark_eV": -4.0, "upper_mark_eV": -0.6}, "Ru 4d": {"electrons_per_atom": 7.5, "centre_eV": -2.37, "lower_mark_eV": -4.1, "upper_mark_eV": -0.8}}, "states_at_the_fermi_level_per_eV_per_atom": 0.44, "mean_states_per_eV_per_atom_in_ranges_from_the_fermi_level": {"−1.5 to 0 eV": 1.25, "−0.3 to 0 eV": 0.71, "0 to 0.3 eV": 0.45, "0 to 1.5 eV": 0.73}, "shares_at_the_fermi_level_percent": {"Fe 3d": 39, "Sc 3d": 23, "Ru 4d": 13, "the rest": 25}, "states_at_the_fermi_level_per_eV_per_atom_of_its_element": {"Sc 3d": 0.3, "Fe 3d": 0.34, "Ru 4d": 0.34}}, "structure": {"cell": {"a": 4.998, "c": 8.39}, "sites": [["Sc", "4f", "1/3", "2/3", 0.0631], ["Fe", "6h", 0.8304, 0.6608, 0.25], ["Ru", "2a", 0, 0, 0]], "relaxed_in": "r²SCAN", "starting_structure": "a calculated one from the Materials Project"}, "ground_state": {"method": "r²SCAN", "program": "our DFT code", "energy_above_hull_meV_per_atom": 21, "magnetic_order": "ferrimagnetic"}, "notes_on_the_results": {"notes": ["Within 1.5 eV of the Fermi level the density of states, per eV and atom and averaged over about 0.1 eV, is highest (1.77) at −0.65 eV. It stays above half of that from −0.83 to −0.23 eV. Within 1.5 eV of the Fermi level it is lowest (0.41) at +0.05 eV.", "The remaining notes are on the crystal's structure and ground state.", "Another structure of this formula, one from Alexandria in space group R-3m, lies 20 meV per atom below the crystal."]}, "run_times": {"this_property": ["Our DFT code, r²SCAN single point with density of states (12 atoms, 320 k-points, 1,800-point k-mesh for the density of states, spin-polarised): 36 s on 16 vCPUs (AMD EPYC)."]}}